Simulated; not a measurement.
{"formula": "CrMn2Ru", "space_group": "P4/mmm", "property": "magnetocrystalline anisotropy and orbital moments", "method": {"name": "r²SCAN with spin–orbit coupling, in the projected form, by second variation, summed by tetrahedra, without the spins' canting", "program": "dft", "known_error": "On 20 ferromagnetic metals in our tests, given their measured structures and orders, it had the measured easy direction for 16 and the anisotropy constant within a factor of two for 10, but another order can reverse its sign. r²SCAN has no unique form for spins that can tilt. On 60 random magnets with small cells, in the DFT code but with smearing, older PAW data and coarser k-meshes, the spin–orbit part in its multicollinear form, which we trust less, differed from the projected form's by a median of 21%, and had the other sign for 6."}, "notes": ["In the calculated order, spins are opposed in all of the Cr–Mn pairs at 2.61 Å and in none of the Mn–Mn pairs at 2.98 Å. The real crystal's pattern can be another.", "The anisotropy field is 2K/M, the magnetic hardness is √(K/μ₀M²), and the bound on the energy product is for a coercivity as large as that field.", "The anisotropy is for 0 K, and includes the dipolar energy. We haven't tested the orbital moments against measurements.", "The remaining notes are on the crystal's structure and ground state.", "r²SCAN can give a metal moments that are too large, or that the real one lacks, and can choose the wrong order.", "r²SCAN's large moments on Mn made several metals' volumes over 5% too large in our tests."], "structure": {"cell": {"a": 4.221, "c": 3.071}, "sites": [["Cr", "1a", 0, 0, 0], ["Mn", "2e", 0, 0.5, 0.5], ["Ru", "1c", 0.5, 0.5, 0]], "relaxed_in": "r²SCAN", "starting_structure": "a calculated one from the Alexandria database"}, "values": {"anisotropy_constant_MJ_per_m3": 0.44, "anisotropy_energy_meV_per_magnetic_atom": 0.05, "easy_axis": "c", "direction_is_clear_of_the_k_point_error": true, "anisotropy_field_T": 1.3, "magnetic_hardness_parameter": 0.86, "bound_on_the_energy_product_kJ_per_m3": 149, "spin_magnetisation_T": 0.87, "orbital_moments_μB": {"spins along c": {"Cr": -0.005, "Mn": 0.016, "Ru": -0.015}, "spins along a": {"Cr": -0.01, "Mn": 0.017, "Ru": -0.024}}}, "ground_state": {"method": "r²SCAN", "program": "dft", "energy_above_hull_meV_per_atom": 0, "magnetic_order": "ferrimagnetic"}, "notes_on_the_results": {"notes": ["Spin–orbit coupling is added to the collinear state by second variation. In r²SCAN the spin moments within atomic spheres are Cr −3.02, Mn 3.56, Ru 0.20 μB. The magnetic atoms are taken to be those of Cr and Mn.", "The easy axis is c. Spins at right angles to it, along a, cost 0.050 meV per magnetic atom more, so K = 0.44 MJ/m³, to within about 0.05 from the k-points and how they are summed.", "In meV per magnetic atom, the energy along a less that along c is made of +0.0394 from spin–orbit coupling in second variation with smearing, +0.0032 from removing the smearing and +0.0078 from the dipolar fields between the atoms (without a sample's shape). Half the change in each element's spin–orbit energy is Cr −0.0037, Mn +0.0183, Ru +0.0245. That splits what two elements cause together equally between them, and would add up to the first part if second order were exact.", "Orbital moments are means over a site's atoms, projected on orthogonalised (Löwdin) atomic orbitals, in second variation, and positive where parallel to the atom's spin.", "The dipolar part is summed over the spin density of the run without spin–orbit coupling. It leaves out each atom's field on itself, taking an atom to be all the points that lie nearest to it.", "In its projected form, r²SCAN sees the spin density only along the direction that is being tested, so a tilt of the spins away from that direction has no exchange field. Symmetry lets the spins cant when they lie along some of these directions. The projected form leaves out the energy of that canting, which can exceed the whole anisotropy, and reverse its sign.", "The finest k-mesh has 5,488 points. The directions' energies are summed on it by tetrahedra, which have no smearing but converge more slowly with the k-mesh. The density, the spin and orbital moments and the elements' shares have a Gaussian smearing of 0.1 eV. The PAW data and the cutoff, of 528 eV, are the defaults of the DFT code."]}, "run_times": {"this_property": ["r²SCAN single point (4 atoms, 686 k-points, spin-polarised): 11 s on 4 vCPUs (Intel Xeon).", "NumPy and SciPy, dipolar sum over the spin density: 1 s on 4 vCPUs (Intel Xeon).", "r²SCAN single point with force-theorem magnetic anisotropy, continued from the converged state (4 atoms, 686 k-points, 5,488-point k-mesh for the non-self-consistent bands, spin-polarised): 82 s on 4 vCPUs (Intel Xeon).", "Together these used 6.3 vCPU-minutes."]}}